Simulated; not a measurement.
{"formula": "AgAsTeO6", "space_group": "P-31c", "property": "point defect", "of": {"defect": "Mo on As's site"}, "method": {"name": "r²SCAN supercell at one k-point, searched from several starting structures in PBEsol, corrected for its size, and set against HSE06's band edges", "program": "VASP 6.6.1, with our DFT code for the band edges and the permittivity, and pydefect 0.10.1 for the correction"}, "notes": ["Charges from +1 to −1 were calculated, in a supercell of 72 atoms whose images lie 10.0 Å apart. There, at one mean-value k-point, away from Γ, VASP relaxed ten defect structures with PBEsol, and then, with r²SCAN, the best at each charge that the defect held. A relaxation stops, often at its first step in the second functional, once it is predicted to gain under 4 meV more in the first or 8 meV in the second, and that gain is counted. One that runs out of steps may have up to 50 meV left. The size correction (after Kumagai and Oba) uses a static permittivity of 6.1 to 10.9 by axis.", "Where Mo has a partly filled d or f shell, its levels are less sure, since r²SCAN misplaces such a shell.", "Only the nearest neighbours are listed, so longer bonds may be left out.", "The remaining notes are on the crystal's structure and ground state.", "r²SCAN puts Cu's and Ag's filled d levels too high, so such a compound's gap is typically 0.8 to 1.5 eV too narrow, and can close."], "caution": "Some of these results are doubtful; see the notes after them.", "values": {"host_band_gap_eV": 2.11, "stable_charges": null, "transition_levels": [{"charges": "+1/0", "above_valence_band_eV": null, "below_conduction_band_eV": null}], "formation_energy_with_fermi_level_at_valence_band_top_eV": {"+1": null, "0": 1.36, "-1": 3.96}, "formation_energy_with_fermi_level_in_mid_gap_eV": null, "growth_for_these_energies": {"chemical_potentials_from_elements_at_0_K_eV": {"Mo": -6.05, "As": -2.53}, "in_equilibrium_with": ["solid Ag₃AsO₄ from the Materials Project", "solid As₂Te₃O₁₁ from the Materials Project", "solid MoTe₂O₇ from the Materials Project", "solid Ag₃Mo₃O₉(AsO₄) from the Materials Project"]}, "unpaired_electrons": {"+1": 0, "0": 1}}, "structure": {"cell": {"a": 5.023, "c": 10.606}, "sites": [["Ag", "2b", 0, 0, 0], ["As", "2c", "1/3", "2/3", 0.25], ["Te", "2d", "2/3", "1/3", 0.25], ["O", "12i", 0.0135, 0.3848, 0.1504]], "relaxed_in": "r²SCAN", "starting_structure": "a calculated one from the Alexandria database"}, "ground_state": {"method": "r²SCAN", "program": "our DFT code", "energy_above_hull_meV_per_atom": 0, "magnetic_order": "none"}, "notes_on_the_results": {"notes": ["Aligned by the mean electrostatic potential, HSE06's valence-band top lies 0.94 eV below r²SCAN's, and its conduction-band bottom 0.41 eV above r²SCAN's, whose gap is 0.76 eV with the supercell's settings. These values leave out spin–orbit coupling, which narrows the ground state's gap by 0.05 eV. Unless it is said below, a deep level stays put while those edges move, so its depth changes by that edge's shift.", "No negative state was found to be stable in the gap (though the crossing (0/−1) lies only 0.49 eV inside the conduction band).", "At a charge of +1, it has 6 O at 1.89 to 1.98 Å, where As had 6 O at 1.85 Å. At a charge of 0, with one unpaired electron and 81% of the atoms' spin on one Mo, it has 6 O at 1.96 Å, where As had 6 O at 1.85 Å.", "By these energies the crystal can't form from O₂ at 1000 K and 1 bar (−1.10 eV for O), so the growth that needs the least of that gas is taken, whether or not it is the best.", "The following capture's numbers are only for information, and aren't settled, since the energy of one of its two charges isn't. At a charge of 0 the defect can capture a hole from the valence-band top, which frees 1.09 eV. The energy that the atoms then give to phonons is uncertain, since before they move the captured carrier may lie partly in a band, so it isn't given, and nor is what follows from it. Any error in HSE06's gap passes into these energies. Transitions within Mo's own d or f shells weren't calculated. The hole is taken from its band's edge, though by this method it first traps itself in this crystal, by 0.24 eV, which would lower the zero-phonon line by as much.", "This method gives each carrier all of its band edge's move from r²SCAN to HSE06, or none of it, though a carrier may really take a part. Carriers that several atoms near the defect share are given none, which may leave the calculated state too low at a charge of +1. So the energy at a charge of +1 turns on that, and isn't settled. That leaves the list of stable charges and the level (+1/0) unsettled.", "These numbers aren't settled, and are only for information. The charges that came out stable are +1 and 0. With the Fermi level at the valence-band top, the formation energy came out at 0.26 eV at a charge of +1. Counted from the valence-band top, the runs put the level (+1/0) at 1.09 eV. In mid-gap the formation energy came out at 1.32 eV."], "on_the_method": {"known_error": "Twenty donors' levels were 0.15 eV from measured ones on average, but the seven deeper than 0.1 eV were 0.4 off and the worst 1.4; formation energies were 0.5 eV off for Schottky and Frenkel pairs, nearly all in halides, and a like calculation of neutral oxygen vacancies was 0.8 eV off."}}, "run_times": {"this_property": ["Our DFT code, r²SCAN single point (18 atoms, 48 k-points): 11 s on 4 vCPUs (Intel Xeon).", "Our DFT code, HSE06 single point with band energies (18 atoms, 75 k-points, bands at 3 k-points): 97 s on 16 vCPUs (Intel Xeon).", "Our DFT code, r²SCAN single point with band energies (18 atoms, 108 k-points, bands at 4 k-points): 17 s on 4 vCPUs (Intel Xeon).", "Our DFT code, r²SCAN DFPT Γ-point phonons, permittivity and Born charges with their ground state (18 atoms, 108 k-points, further k-points of its own for the field's response): 1.8 min on 16 vCPUs (Intel Xeon).", "pydefect, finite-size charge corrections, 11 runs: 2 to 3 s each on 4 vCPUs (AMD EPYC), summing to 28 s.", "Its runs, timed or not, include those on the perfect crystal, and any on an element, but not those behind its hull of competing phases."]}}